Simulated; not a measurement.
{"material": "amorphous As₁₁Sb₁₀Se₇₉", "family": "selector and phase-change alloys", "design": {"base": "Se", "second": "Sb", "second_percent": 10, "third": "As", "third_percent": 11, "fourth": null, "fourth_percent": 0}, "nominal_atomic_percent": {"As": 11.0, "Sb": 10.0, "Se": 79.0}, "method": "One cell of this glass. A learned potential (a NEP) made a melt of about 100 atoms at 1400 K. The DFT code then cooled it on r²SCAN+rVV10's own forces, from 1200 to 300 K at 14 K/ps under 0.3 GPa, at Γ, with large-core PAW datasets, a cutoff of 300 eV, a smearing of 0.15 eV, steps of 10 fs and a loose convergence of the electrons. It then relaxed the atoms and the volume at 0 K, with its usual datasets. One cell's values scatter about the glass's. The load was chosen to bring six trial glasses near their measured densities when a learned potential cooled them. So fast a quench leaves more disorder than a real glass has, and the composition may really crystallise or unmix. The DFT code calculated the cells in r²SCAN+rVV10 at Γ, without spin. A cell counts as relaxed if no force is over 0.15 eV/Å. A learned potential proposes how the ions follow a strain or a field, and directions in which it slides are pinned. That can leave one cell's modulus a fifth too high. The moduli are Voigt's averages, an upper bound. Neighbours are counted within 0.4 Å of the sum of their covalent radii but not across four-membered rings, and their means are over the atoms. The mean bond length averages each kind of bond's median. The formation energy is from the elements' crystals, in the same build and at the same cutoff but on their own k-meshes, with no correction. The electrons' responses are plain r²SCAN's. ε∞ and the Born charges are by perturbation theory, on a shifted 2×2×2 mesh. The spectrum is the DFT code's, of independent electrons on a 2×2×2 mesh, with the empty bands raised by HSE06's shift. Tauc's line is fitted where α is 100,000 to 400,000 per cm. The index is at 1550 nm, from that spectrum alone. The index leaves out the defects' absorption, below the Tauc gap or under 0.25 eV in r²SCAN. From that cut up to the foot of the range of Tauc's fit, or to 0.2 eV above the cut if that is higher, ε₂ is capped by a curve of Tauc's form, (1 − cut/E)², which is scaled to meet the spectrum there, so that ε₂ falls to zero with no step. That shape is a choice. The cut, and the share of ε₂ that the cap keeps, are the whole glass's. A nearly gapless cell's index can be a fifth from the others'.", "check_against_measurements": "None of these values has been checked against measurements.", "atoms_in_the_cell": {"As": 12, "Sb": 10, "Se": 81}, "density_g_per_cm3": 4.57, "youngs_modulus_gpa": null, "mean_coordination": 2.214, "mean_bond_length_angstrom": 2.446, "formation_energy_ev_per_atom": -0.022, "static_dielectric_constant": 10.294, "refractive_index": 2.764, "tauc_gap_ev": 1.651, "bulk_modulus_gpa": null, "shear_modulus_gpa": null, "electronic_dielectric_constant": 7.887, "hse06_gap_between_levels_at_gamma_ev": 1.827, "failures": [], "structure_relaxed_by_dft": {"cubic_cell_side_angstrom": 14.571, "positions_angstrom": {"As": [[1.717, 9.216, 7.322], [5.127, 14.558, 9.048], [2.966, 14.241, 13.353], [11.691, 13.015, 8.659], [8.283, 2.024, 11.571], [13.466, 0.089, 13.534], [9.463, 4.548, 14.154], [12.617, 6.264, 6.519], [7.663, 13.628, 6.279], [4.363, 5.253, 4.021], [14.494, 14.524, 7.011], [8.65, 4.817, 7.084]], "Sb": [[5.584, 11.173, 0.855], [1.034, 12.177, 9.657], [2.723, 2.32, 1.332], [5.369, 8.286, 5.393], [12.064, 2.882, 6.332], [4.054, 5.927, 0.655], [9.271, 10.283, 6.781], [5.451, 3.071, 6.515], [0.354, 7.542, 0.389], [3.527, 11.3, 4.748]], "Se": [[14.158, 7.187, 12.457], [7.591, 5.846, 13.365], [7.382, 7.088, 0.787], [2.76, 1.093, 11.384], [1.989, 4.801, 1.84], [13.921, 4.636, 9.666], [10.19, 3.255, 8.105], [11.719, 12.593, 0.843], [12.201, 2.793, 1.16], [7.085, 8.901, 3.556], [13.078, 12.596, 6.72], [10.267, 14.469, 0.339], [8.008, 8.396, 8.091], [3.863, 12.227, 12.227], [3.078, 4.138, 9.848], [12.255, 13.017, 3.046], [2.378, 5.647, 11.379], [3.175, 1.575, 3.84], [2.586, 12.794, 2.868], [5.175, 2.831, 0.652], [8.714, 4.261, 10.854], [10.711, 10.795, 8.91], [10.457, 1.036, 11.228], [13.863, 9.903, 0.634], [11.702, 5.994, 2.469], [13.358, 4.656, 3.484], [10.811, 1.255, 4.652], [4.236, 4.056, 13.39], [2.792, 7.916, 14.101], [5.709, 8.866, 12.046], [3.752, 1.542, 7.762], [6.554, 6.031, 4.874], [13.218, 12.846, 10.595], [10.711, 4.577, 12.106], [12.763, 9.297, 4.177], [1.33, 2.513, 4.943], [6.683, 4.338, 8.458], [0.828, 13.272, 13.916], [1.99, 10.937, 11.748], [13.835, 6.717, 8.554], [14.226, 0.819, 4.756], [7.307, 0.595, 8.131], [9.047, 10.402, 14.391], [3.427, 4.71, 6.175], [13.139, 4.544, 14.236], [0.005, 9.974, 8.862], [1.014, 3.384, 8.705], [3.4, 12.676, 6.968], [14.152, 1.827, 11.932], [14.472, 6.089, 5.005], [1.149, 10.408, 5.323], [5.137, 1.155, 11.208], [4.474, 7.294, 8.948], [9.413, 8.263, 0.706], [8.699, 2.267, 4.69], [10.666, 9.834, 3.347], [10.391, 12.062, 4.128], [7.036, 10.658, 11.295], [8.415, 2.394, 13.955], [6.911, 11.203, 3.093], [6.144, 7.046, 10.689], [5.773, 14.292, 4.882], [8.652, 3.804, 2.915], [3.67, 10.575, 8.021], [13.128, 10.431, 13.004], [0.436, 3.44, 13.398], [8.652, 13.481, 13.587], [12.936, 1.327, 8.244], [12.344, 8.712, 6.41], [9.647, 13.411, 11.387], [9.728, 5.77, 3.704], [3.389, 7.441, 3.839], [13.872, 1.199, 1.083], [2.663, 7.81, 10.234], [5.572, 13.798, 1.055], [9.568, 6.651, 8.39], [6.98, 11.546, 7.227], [6.95, 0.009, 2.801], [9.192, 10.144, 12.039], [3.041, 10.869, 1.567], [12.147, 8.381, 12.488]]}}, "notes_on_the_results": {"why_null": "Values of youngs_modulus_gpa, bulk_modulus_gpa and shear_modulus_gpa that aren't known to be sound are left out."}, "run_times": ["melt and quench on a learned NEP in LAMMPS, and an anneal on PET-MAD-S 1.6, of which only 4 hot melts are used here, 6 runs (97 to 103 atoms): 738 to 818 s each on 4 vCPUs (Intel Xeon).", "r²SCAN+rVV10 dynamics in the DFT code, for one of a quench's four stages, 16 runs (97 to 103 atoms): 183 to 338 s each on one H100.", "r²SCAN+rVV10 relaxation, 4 runs (97 to 103 atoms): 164 to 441 s each on 8 vCPUs (AMD EPYC, Intel Xeon).", "r²SCAN optical spectrum and HSE06 levels in the DFT code, 4 runs (97 to 103 atoms): 192 to 258 s each on 16 vCPUs (AMD EPYC).", "r²SCAN+rVV10 elastic constants in the DFT code, with the ions' moves proposed by the learned potential PET-MAD-S 1.6, 4 runs (97 to 103 atoms): 162 to 627 s each on 16 vCPUs (AMD EPYC, Intel Xeon).", "r²SCAN response to a field in the DFT code, 4 runs (97 to 103 atoms): 21 to 25 s each on one H100.", "r²SCAN+rVV10 force constants in the DFT code, along moves proposed by the learned potential PET-MAD-S 1.6, 4 runs (97 to 103 atoms): 165 to 867 s each on 16 vCPUs (AMD EPYC, Intel Xeon)."]}